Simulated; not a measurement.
{"formula": "CsBrF6", "space_group": "R-3", "property": "surface energy and band edges", "of": {"face": "(1 1 -2 0)", "termination": "F, with F at 0.43 Å and F at 1.05 Å beneath it as cut"}, "method": {"name": "r²SCAN on a slab, with HSE06 for the band edges that are marked so", "program": "dft", "known_error": "In our tests on ten faces, ionisation energies were on average 0.4 eV off in HSE06 and 0.8 in r²SCAN, and up to 1.1 and 1.7 too low (MgO), and seven faces' affinities 0.3 and 0.4 eV off on average, and up to 0.9 and 1.2; the surface energy is untested."}, "notes": ["The cut breaks 11.0 Cs–F (3.13 Å) bonds per nm², for the two new faces together.", "The slab is bare and stoichiometric. A learned potential (PET-OMat) chose its cut and starting positions, from which r²SCAN relaxed it, with its middle held. A reconstruction may have been missed.", "The remaining notes are on the crystal's structure and ground state.", "The gap of a halide in r²SCAN is typically 25 to 35% too narrow, by our tests."], "caution": "Some of these results are doubtful; see the notes after them.", "structure": {"cell": {"a": 7.886, "c": 8.006}, "sites": [["Cs", "3a", 0, 0, 0], ["Br", "3b", 0, 0, 0.5], ["F", "18f", 0.0521, 0.2139, 0.6377]], "relaxed_in": "r²SCAN", "starting_structure": "a measured one from the Crystallography Open Database", "slab": {"atoms": 40, "thickness_A": 19.7, "surface_cell": {"a": 5.28, "b": 7.02, "gamma": 100.1}}}, "values": {"surface_energy_J_per_m2": 0.093, "ionisation_energy_eV": 8.33, "electron_affinity_eV": 4.0, "ionisation_energy_hse06_eV": 8.95, "electron_affinity_hse06_eV": 3.69, "gap_at_face_eV": 4.33, "tensile_surface_stress_averaged_over_directions_N_per_m": 0.1, "outer_atoms_move_out_from_slab_middle_A": {"F": -0.01}}, "ground_state": {"method": "r²SCAN", "program": "dft", "energy_above_hull_meV_per_atom": 0, "magnetic_order": "none"}, "notes_on_the_results": {"notes": ["The face is weakly bound and r²SCAN lacks long-range dispersion forces, so its surface energy may be too low."]}, "run_times": {"this_property": ["The learned potential PET-OMat, first guess at the structure, which DFT may not use (8 atoms): 9 s on 4 vCPUs (Intel Xeon).", "The learned potential PET-OMat, screening and relaxations of candidate slabs, 3 runs (at most 128 atoms): from 97 s (1 face) to 8.4 min (14 faces) on 16 vCPUs, summing to 12 min.", "r²SCAN relaxation in a fixed cell, 4 runs (cell with vacuum): from 13 s (24 atoms, 12 k-points, 5 steps) to 2.6 min (88 atoms, 4 k-points, 8 steps) on 16 vCPUs, summing to 4.0 min.", "r²SCAN relaxation in a fixed cell (56 atoms, 4 k-points, cell with vacuum, 7 steps): 2.2 min on 4 vCPUs (Intel Xeon 6975P-C).", "r²SCAN single point, 5 runs: from 10 s (8 atoms, 84 k-points) to 43 s (8 atoms, 102 k-points) on 4 vCPUs, summing to 2.0 min.", "r²SCAN single point, 5 runs (cell with vacuum): from 15 s (56 atoms, 2 k-points) to 61 s (88 atoms, 6 k-points) on 16 vCPUs, summing to 2.6 min.", "r²SCAN single point with band energies, 2 runs (cell with vacuum): 52 s (40 atoms, 12 k-points, bands at 29 k-points) and 1.7 min (88 atoms, 6 k-points, bands at 17 k-points) on 16 vCPUs (Intel Xeon).", "r²SCAN single point with band energies (8 atoms, 54 k-points, bands at 1 k-point): 6 s on 4 vCPUs (Intel Xeon).", "HSE06 single point with band energies (8 atoms, 54 k-points, bands at 1 k-point): 9 s on 16 vCPUs (Intel Xeon).", "HSE06 single point, 2 runs (cell with vacuum): 11 s (24 atoms, 6 k-points) and 86 s (56 atoms, 2 k-points) on 16 vCPUs.", "Together these used 6.5 vCPU-hours.", "These runs were for 3 cuts of its faces together."]}}